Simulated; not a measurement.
{"formula": "ZrMo2Fe9", "space_group": "R-3m", "property": "relaxed structure and formation energy", "method": {"name": "r²SCAN", "program": "dft", "known_error": "On magnetic metals in our tests, it missed measured formation enthalpies by 0.08 eV per atom and volumes by 2% on average. Its competing phases and elements may have used any of our builds. Put on one zero, their energies agreed within 0.13 meV per atom in nine of ten, but about one magnetic run in fifty ended in another state."}, "notes": ["A learned potential took the relaxation's first steps, and DFT finished it. No distortion of lower symmetry was looked for, except any that an order of spins or orbitals brings, so the crystal may be unstable against one.", "The hull is built from a list of measured and predicted phases of these elements, in the same method. Most of those were relaxed by a learned potential and then loosely by DFT, which in a few left the potential's cell as it was.", "In our tests the cohesive energies of 22 transition metals missed by 0.4 eV per atom on average, and a compound carries its elements' errors in proportion.", "The states at the Fermi level are averaged over about 0.1 eV.", "A label such as Fe1 counts that element's sites, in the structure's order.", "The formation energy is relative to ω-Zr (lower in r²SCAN than its usual form), bcc Mo and ferromagnetic bcc Fe.", "Our list of phases has no other structure of this formula, so none was compared.", "r²SCAN puts the magnetic metals Cr, Fe and Co too low in energy beside many of their compounds, so one that has been made can seem unstable, most of all where that element is among its competing phases. In our tests, the formation energies of CoSb, Co₂P, Zr₂Co, HfCo₂, FeGe, FeSi and Cr₃Si lay about 0.1 to 0.2 eV per atom above measured ones, but those of Pt's alloys with Cr or Fe (CrPt₃, FePt, FePt₃ and Fe₃Pt) lay about as far below.", "r²SCAN can give a metal moments that are too large, or that the real one lacks, and can choose the wrong order."], "values": {"formation_energy_eV_per_atom": 0.07, "energy_above_hull_meV_per_atom": 127, "cohesive_energy_eV_per_atom": 4.84, "band_gap_eV": 0.0, "states_at_fermi_level_per_eV_per_atom": 0.55, "unenhanced_sommerfeld_coefficient_mJ_per_K2_per_mol_of_atoms": 1.28, "density_g_per_cm3": 8.18, "volume_Å3_per_atom": 13.3, "magnetic_order": "ferromagnetic", "kind_of_order_is_decided_in_this_method": true, "net_moment_μB_per_formula_unit": 20.86, "dimensions_of_bonding": 3, "is_polar": false, "nearest_neighbours_Å": {"Fe–Fe": 2.38, "Mo–Fe": 2.74, "Zr–Fe": 2.79}, "neighbours": {"Zr": "18 Fe (6 at 2.79 and 12 at 3.15 Å) and 2 Mo at 3.49 Å", "Mo": "12 Fe (3 at 2.74, 3 at 2.83 and 6 at 2.84 Å), 3 Mo at 2.93 Å and 1 Zr at 3.49 Å", "Fe1": "6 Fe at 2.38 Å and 6 Mo at 2.83 Å [icosahedron]", "Fe2": "9 Fe (3 at 2.44, 3 at 2.46 and 3 at 2.79 Å) and 3 Zr at 2.79 Å", "Fe3": "7 Fe at 2.38 to 2.46 Å, 3 Mo (1 at 2.74 and 2 at 2.84 Å) and 2 Zr at 3.15 Å [icosahedron]"}, "lowest_mixture_of_other_formulas": [{"formula": "ZrFe5", "space_group": "F-43m", "share_of_atoms": 0.5, "formation_energy_eV_per_atom": -0.113, "structure_is_by_analogy": true}, {"formula": "Fe", "share_of_atoms": 0.333}, {"formula": "Mo", "share_of_atoms": 0.167}], "energy_above_that_mixture_meV_per_atom": 127}, "structure": {"cell": {"a": 4.84, "c": 23.6}, "sites": [["Zr", "3a", 0, 0, 0], ["Mo", "6c", 0, 0, 0.1479], ["Fe", "3b", 0, 0, 0.5], ["Fe", "6c", 0, 0, 0.333], ["Fe", "18h", 0.1656, 0.8344, 0.248]], "relaxed_in": "r²SCAN", "before_relaxation": {"source": "a calculated one from the Alexandria database", "space_group": "R-3m", "cell": {"a": 4.759, "c": 23.369}, "sites": [["Zr", "3a", 0, 0, 0], ["Mo", "6c", 0, 0, 0.1428], ["Fe", "3b", 0, 0, 0.5], ["Fe", "6c", 0, 0, 0.3336], ["Fe", "18h", 0.1641, 0.8359, 0.2465]]}}, "run_times": {"relaxation_and_ground_state": ["The learned potential PET-OMat, first guess at the structure, which DFT may not use (12 atoms): 9 s on 4 vCPUs (Intel Xeon).", "r²SCAN single point, 2 runs (12 atoms, spin-polarised): 28 s (64 k-points) and 35 s (242 k-points, light settings) on 4 vCPUs (AMD EPYC).", "r²SCAN relaxation, 3 runs (spin-polarised): from 14 s (12 atoms, 256 k-points, 6 steps) to 75 s (24 atoms, 128 k-points, 7 steps) on 16 vCPUs (AMD EPYC), summing to 1.9 min.", "r²SCAN single point, 9 runs (12 atoms, light settings): from 10 s (242 k-points) to 36 s (242 k-points, spin-polarised) on 4 vCPUs, summing to 3.0 min.", "r²SCAN single point, 10 runs (spin-polarised): from 11 s (24 atoms, 121 k-points, light settings) to 64 s (24 atoms, 392 k-points) on 16 vCPUs, summing to 4.3 min.", "r²SCAN single point with band energies (12 atoms, 784 k-points, bands at 154 k-points, spin-polarised): 19 s on 16 vCPUs (AMD EPYC).", "Together these used 2.0 vCPU-hours."]}}